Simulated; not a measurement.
{"formula": "Sc2Ir5AlSi2", "space_group": "P4/mbm", "property": "optical response and colour of a metal", "method": {"name": "r²SCAN", "program": "dft", "known_error": "In our tests on 21 metals, its reflectance near 633 nm missed the measured one by 4 percentage points in the median, but by 19 to 28 in copper, TiN and AuAl₂, and in an earlier test by 38 in VN."}, "notes": ["The spectrum is that of independent particles, without local fields or spin–orbit coupling. The free electrons' damping isn't calculated, but taken as 0.1 eV. The transitions between bands are smeared by 0.1 eV, and their lifetimes, which would smooth peaks and dips, are left out.", "A reflectance is a flat surface's at normal incidence, and the colour is that of its mirror reflection in daylight. They and ε are means over polarisations. The film is free-standing and has that mean ε, and the sunlight is AM1.5G. The sphere is far smaller than the wavelength, and a value for a range is a mean over photon energy.", "The lowest plasmon is taken as the first energy at which ε₁ rises through zero with an ε₂ under 2, or under 5 if that zero is sharp. The strongest peak of energy loss can lie far higher. Over 8 eV ε₁ often grazes zero, so the plasmon can be many eV wide, and another zero could have counted. Its energy hasn't been tested against measurement."], "caution": "Some of these results are doubtful; see the notes after them.", "structure": {"cell": {"a": 9.393, "c": 3.416}, "sites": [["Sc", "4g", 0.1734, 0.6734, 0], ["Ir", "2c", 0, 0.5, 0.5], ["Ir", "8j", 0.0697, 0.207, 0.5], ["Al", "2a", 0, 0, 0], ["Si", "4g", 0.3733, 0.8733, 0]], "relaxed_in": "r²SCAN", "starting_structure": "a calculated one from the Alexandria database"}, "values": {"unscreened_plasma_energy_of_free_electrons_eV": 4.45, "least_unscreened_plasma_energy_over_polarisations_eV": 1.77, "polarisation_of_plasmon_and_onset": "along c", "lowest_plasmon_eV": 20.26, "interband_onset_eV": null, "reflectance_percent": {"450 nm": 42, "550 nm": 52, "633 nm": 57, "650 nm": 58}, "permittivity_at_633_nm": {"ε1": 7.6, "ε2": 12}, "interband_ε2": {"0.5 eV": 63, "0.75 eV": 26, "1 eV": 16, "1.25 eV": 14, "1.5 eV": 12, "2 eV": 12, "3 eV": 14, "5 eV": 11}, "colour_CIELAB": {"L*": 77, "a*": 1, "b*": 10, "C*": 10}, "sunlight_absorbed_by_an_opaque_piece_percent": 44, "daylight_through_a_10_nm_film_percent": 29, "width_of_hyperbolic_range_eV": 0.37, "absorption_of_a_small_sphere_in_water_um2_per_um3": {"400 to 700 nm": 16, "700 to 1350 nm": 2.9}, "mean_interband_ε2_from_800_to_2500_nm": 22}, "ground_state": {"method": "r²SCAN", "program": "dft", "energy_above_hull_meV_per_atom": 45, "magnetic_order": "none"}, "notes_on_the_results": {"notes": ["The free electrons' plasma energy is 4.45 eV (1.8 across c and 7.3 along c). The plasmon is given for light polarised along c, where the crystal conducts best. That polarisation's ε₁ first rises through zero at 2.60 eV, but with an ε₂ of 5.2 that is too damped to count as a plasmon. The lowest zero that is sharp, or has little loss, is the plasmon at 20.26 eV.", "Up to 8 eV, the mean ε₂ of the transitions between bands has a local peak of 17 at 2.4 eV. For light polarised along c, the ε₂ of the transitions between bands is already over 1 at 0.3 eV, the lowest energy that is looked at, so no onset is given. A clear window, in which it stays under 1 just above the plasmon, is looked for only where the plasmon lies under 5 eV.", "At 633 nm, by axis, ε is 17 + 16i across c and −11 + 4.8i along c. Depending on the polarisation, it reflects 46% across c and 80% along c, a contrast of 33 points by the unrounded values.", "Between 0.5 and 5 eV, a small sphere of it in water absorbs with its most prominent peak at 2.38 eV, where its cross-section for each volume is 21 μm² per μm³ and ε is −2.8 + 5.0i for the polarisation that absorbs most. By 5 eV that cross-section has risen further, to 42. The sphere's plasmon needs ε₁ near −3.5 and a small ε₂.", "From 1.63 eV to 2.00 eV the crystal is hyperbolic: ε₁ is negative for one polarisation and positive for another, and in both larger in size than ε₂. The loss matters least at 1.76 eV, where ε is 16 + 14i across c and −17 + 5.4i along c. Its lower end is set by the positive ε₁, and just beyond it ε is 15 + 15i across c. Its upper end is set by the positive ε₁, and just beyond it ε is 17 + 17i across c. The next widest such range is from 0.96 to 1.31 eV.", "Its free electrons move almost only along one direction. Such a metal often opens a gap by a Peierls distortion, which needs a larger cell or less symmetry than the relaxation allows."]}, "run_times": {"this_property": ["r²SCAN single point with independent-particle optics (20 atoms, 224 k-points, 112-point k-mesh for the optics, 287 bands, k·p interpolation between the k-points): 4.3 min on 4 vCPUs (Intel Xeon)."]}}